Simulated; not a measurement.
{"formula": "Er2Cu2O5", "space_group": "Pna2_1", "property": "magnetic ordering temperature, exchange couplings and magnons", "method": {"name": "r²SCAN+U (U = 3 eV on Cu) fit to collinear orders' energies, with a classical Monte Carlo", "program": "Our DFT code and UppASD 6.0.2", "known_error": "Our tests had too few crystals with such spins to give its error."}, "notes": ["These values belong to the calculated collinear order, which may well not be the real one, and another order would have others.", "The couplings are from the energies of collinear orders, with the relaxed crystal held. 21 runs were made, in cells of up to 72 atoms. The k-meshes have 12 to 24 points.", "The magnons are from linear spin-wave theory without anisotropy.", "Without a U, this fit gave KCuF₃ five times its measured temperature, so with spins on Cu its temperatures may be far too high.", "The Curie–Weiss temperature is much rougher than an ordering temperature, and can have the wrong sign where couplings compete.", "A coupling's neighbours are the number of such pairs that an atom of its first site has, on average.", "With the same couplings, quantum spins S would have mean-field and Curie–Weiss temperatures (S + 1)/S times as large as these classical ones.", "With a U the couplings and magnons may still be too strong. Classical spins order too low, which can hide that in the temperature.", "An element's sites are numbered as they come in the structure.", "The remaining notes are on the crystal's structure and ground state.", "Er is calculated as trivalent, with its 4f electrons held in the core, so their moment and levels are left out. Its PAW file is pslibrary's, regenerated with an added f projector that was set by agreement with VASP.", "In our tests on ten oxides and oxychlorides of divalent Cu, the gap in r²SCAN with a U missed measured ones by 0.4 eV on average, and was from 1.0 too narrow to 0.4 too wide.", "r²SCAN+U can choose the wrong magnetic order, or give one to a crystal that really has none."], "structure": {"cell": {"a": 10.737, "b": 3.444, "c": 12.382}, "sites": [["Er", "4a", 0.0428, 0.2199, 0], ["Er", "4a", 0.2075, 0.2198, 0.3295], ["Cu", "4a", 0.011, 0.3411, 0.7168], ["Cu", "4a", 0.2385, 0.1546, 0.6133], ["O", "4a", 0.0718, 0.2788, 0.5663], ["O", "4a", 0.0759, 0.7257, 0.3562], ["O", "4a", 0.1248, 0.3254, 0.1648], ["O", "4a", 0.1744, 0.7216, 0.974], ["O", "4a", 0.1777, 0.2161, 0.7641]], "relaxed_in": "r²SCAN+U (U = 3 eV on Cu)", "starting_structure": "a measured one from the Crystallography Open Database"}, "values": {"neel_temperature_without_4f_moments_K": 23, "mean_field_temperature_without_4f_moments_K": 60, "curie_weiss_temperature_without_4f_moments_K": 56, "model_keeps_the_order": true, "magnon_bandwidth_meV": 59, "fastest_magnon_speed_km_per_s": 2.3, "slowest_magnon_speed_km_per_s": 0.76, "mean_spins_with_what_they_induce_μB": {"Cu1": 1.0, "Cu2": 1.0}, "chief_couplings": [{"pair": "Cu1–Cu2", "distance_Å": 2.83, "neighbours": 1, "spins": "parallel", "J_meV": 7.93}, {"pair": "Cu1–Cu2", "distance_Å": 3.19, "neighbours": 1, "spins": "parallel", "J_meV": 6.09}, {"pair": "Cu1–Cu2", "distance_Å": 3.93, "neighbours": 1, "spins": "parallel", "J_meV": -0.08}, {"pair": "Cu1–Cu2", "distance_Å": 4.69, "neighbours": 1, "spins": "parallel", "J_meV": 0.66}, {"pair": "Cu1–Cu2", "distance_Å": 5.7, "neighbours": 1, "spins": "opposed", "J_meV": 0.08}, {"pair": "Cu1–Cu2", "distance_Å": 5.85, "neighbours": 1, "spins": "opposed", "J_meV": 0.11}, {"pair": "Cu1–Cu2", "distance_Å": 5.85, "neighbours": 1, "spins": "opposed", "J_meV": 0.02}, {"pair": "Cu1–Cu2", "distance_Å": 6.08, "neighbours": 1, "spins": "opposed", "J_meV": 0.08}, {"pair": "Cu1–Cu1", "distance_Å": 3.44, "neighbours": 2, "spins": "parallel", "J_meV": 0.11}, {"pair": "Cu1–Cu1", "distance_Å": 5.41, "neighbours": 2, "spins": "parallel", "J_meV": 0.09}, {"pair": "Cu1–Cu1", "distance_Å": 6.06, "neighbours": 2, "spins": "parallel", "J_meV": 0.07}, {"pair": "Cu1–Cu1", "distance_Å": 6.29, "neighbours": 2, "spins": "opposed", "J_meV": -0.56}, {"pair": "Cu2–Cu2", "distance_Å": 3.44, "neighbours": 2, "spins": "parallel", "J_meV": 0.07}, {"pair": "Cu2–Cu2", "distance_Å": 5.41, "neighbours": 2, "spins": "parallel", "J_meV": 0.09}, {"pair": "Cu2–Cu2", "distance_Å": 6.05, "neighbours": 2, "spins": "parallel", "J_meV": 0.07}, {"pair": "Cu2–Cu2", "distance_Å": 6.43, "neighbours": 2, "spins": "opposed", "J_meV": -0.26}]}, "ground_state": {"method": "r²SCAN+U", "program": "our DFT code", "energy_above_hull_meV_per_atom": 19, "magnetic_order_without_4f_moments": "antiferromagnetic"}, "notes_on_the_results": {"notes": ["They are fitted to E = −Σ J e·e over pairs of unit vectors, so a positive J favours parallel spins. There are 16 couplings, out to 6.4 Å, which take in those of longer bonds. The fit has no separate term for 3 bonds within that reach, the shortest at 4.71 Å, so their couplings are either missing or taken in by others. The fit misses the energies by 0.01 meV per spin, where those energies span 15 meV per spin. The 4f spins of Er are left out, since those electrons are held in the core. So these results are for the other spins alone. In the real crystal the 4f spins couple to those, which can change the order, its temperature and its magnons, most where the other spins' own couplings are weak.", "All of one atom's couplings add up to: Cu1 +16.0, Cu2 +15.3 meV. In such a sum each counts as positive where it favours this order. In the model, parallel spins lie 0.53 meV per spin above this order, with the structure held.", "In the model this order is stable against every small turn, so no spiral, canting or other order lies lower."]}, "run_times": {"this_property": ["Our DFT code, r²SCAN+U single point, 21 runs (spin-polarised): from 23 s (36 atoms, 24 k-points) to 81 s (72 atoms, 12 k-points) on 16 vCPUs (AMD EPYC), summing to 16 min.", "UppASD, classical Heisenberg Monte Carlo temperature scan with the model's ground state and spin waves (8 spins and 64 couplings per cell, supercells of some thousands of spins): 32 s on 16 vCPUs (AMD EPYC).", "Together these used 4.5 vCPU-hours."]}}